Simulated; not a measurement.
{"defect": "Al in place of Hf", "place": "2.6 Å from the electrode's outer plane at interface 1", "stack": "amorphous HfO₂ between Ru(0001) electrodes", "series": ["Al in place of the oxide's cation, in a stack of amorphous HfO₂ between Ru(0001) electrodes, by its depth", "Impurities in place of the oxide's cation at interface 1, in a stack of amorphous HfO₂ between Ru(0001) electrodes, by the element", "Al in place of the oxide's cation at the interface, for amorphous HfO₂ between electrodes, by the electrode"], "model": "The clean cell has 204 atoms and an area of 95 Å², with sides of 9.8 and 9.8 Å. It repeats the electrode and the oxide with no vacuum, so it's a shorted capacitor with two interfaces, whose outer planes of metal are 19.0 Å apart. The electrode is 5 atomic planes of hcp Ru(0001). It has r²SCAN's lattice. The oxide has its exact formula, with no further oxygen for the electrode. So thin a glass lies partly in layers along the electrodes. The learned potential PET-MAD melted the oxide and cooled it over 19 ps to its bulk's density, with springs that kept the electrode whole and the layers from mixing. r²SCAN took the lowest of 2 such stacks, tried 14 local disturbances on it (none of the last round lowered it by over 0.06 eV), and relaxed its atoms and period. It is one model, and a real interface has many structures. A barrier comes from a straight line through the oxide's inner potentials, extended towards the metal, though in a glass they can bend. ", "method": "Plane-wave PAW DFT, with waves that fade out about a cutoff of 510 eV and end at 561, a shifted 2×2×1 k-mesh and 0.2 eV of Gaussian smearing, extrapolated to none. The meta-GGA r²SCAN relaxed all the atoms. The screened hybrid HSE06, the meta-GGA LAK and the GGA PBEsol are single points on its structures. Each functional's last run had a search for lower electronic states, and a free spin unless a note says otherwise. A hybrid gives the oxide the widest gap of these, and is the least suited to the metal. The learned potential PET-MAD relaxed 24 starts at this site. r²SCAN relaxed 3 of the resulting forms. Before r²SCAN's lowest form was chosen, another learned potential relaxed 64 distortions of the best so far, and r²SCAN relaxed 3 of the new forms that it gave. The lattice is the clean stack's. Every formation energy includes r²SCAN's step to a 4×4×1 mesh, which is +0.09 eV. The oxide's band edges are its bulk's in the same functional, lined up by the potential at its inner atoms. A glass's lie in the tails of its bands. The cell is neutral, so any charge on the defect comes from the electrodes, whose Fermi level sets it. Every value is for this cell's 10.5 × 10¹³ defects per cm², with no correction to a lone defect. Inside the oxide that density favours smaller charges, lowers a positive defect's levels and raises a negative one's. No value has vibrations or temperature.", "known_errors": "Against 10 measured barriers for electrons, in stacks with stoichiometric interfaces, HSE06 was 1.34 eV off on average (42% of their size), mostly too low. That failed our check, as it did no better between like cases than predicting no change. Against 8 measured barriers for electrons, in stacks with oxidised interfaces, HSE06 was 0.80 eV off on average (25% of their size), mostly too low. That failed our check, as it did no better between like cases than predicting no change. A defect's shift of the barrier had the measured sign in 9 of 9 cases in HSE06, as a median over sites, though 7 of those medians were under 0.1 eV. No formation energy or size of a shift was checked. Where this model's barriers differ from a real gate's, a defect inside the oxide can take another charge there, and its energy differs by about its charge times that. In r²SCAN, doubling the cell's area (at one k-point) lowered the formation energies of charged defects inside the oxide by 0.07 to 0.21 eV in HfO₂ (four cases, averaging 3.5% of their mean size) and by 0.4 to 0.5 eV in SiO₂ (three, 23%). It moved two in amorphous Al₂O₃ by −0.1 and +0.7 eV, the second of which had rebuilt the small cell's glass, and two at an interface by up to 0.06 eV. A harder search, from other random starts, agreed within 0.02 eV in 22 of 23 sampled cases, and lowered one O vacancy in a glass by 1.4 eV (23%). Both used only PET-MAD. Further starts from another learned potential lowered 5 of 50 cases by over 0.1 eV, by a median of 0.4 eV (19%) and up to 4.8, and the method says whether this case had those. No search annealed, so a lower form can still be missed, above all in a glass.", "notes": ["In r²SCAN O155 has left its site, 3.2 Å from the electrode's outer plane at interface 1, in the amorphous HfO₂, for a place 3.5 Å away and 2.1 Å from the electrode's outer plane at interface 1. So the values are of the defect together with that rearrangement.", "In r²SCAN the bonding also changed over 5 Å from the defect (7 bonds), which is particular to this model, and the bands' shifts include that dipole. Atoms there moved by up to 1.3 Å, so in another cell the energy could differ by half an eV or more.", "The barrier's shift is this form's, and not the defect's in general. In r²SCAN another form, in which no atom has left its site, is 1.13 eV higher, and at this cell's density shifts it by +0.05 eV instead of −0.14.", "With a free spin HSE06 makes a false magnet of this electrode (0.26 μB on its average atom), so its values here have no spin.", "In LAK the spins of far atoms differ from the clean stack's, which adds noise to that energy."], "conventions": "A formation energy exchanges atoms with fcc Al and hcp Hf. A solid element has its r²SCAN structure and no spin, and a hybrid's energy for a metal is a doubtful zero. Edges and peaks count from the Fermi level, and the near atoms' places from the defect, with z rising through the oxide from interface 1 to 2. The barrier runs from the Fermi level to the oxide's conduction edge. The bands' shift fades towards a far electrode because the two are shorted. The barrier's shift follows that of the bands back to the nearer interface, and a positive one raises the electrode's effective work function. A peak is one in the density of Kohn–Sham states on the oxide's atoms near the defect, between −5 and +2.8 eV, and isn't a charge transition level. An orbital of both spins that lay wholly on those atoms would count as two states.", "the_site_in_the_clean_stack_in_r²SCAN": [{"atom": "Hf108", "bonds_angstrom": ["O 2.03", "O 2.09", "O 2.13", "O 2.14", "O 2.15", "Ru 3.05", "Ru 3.22", "Ru 3.57"], "bader_charge": 2.55}], "electron_barrier_of_the_clean_interface_eV": {"HSE06": 2.34, "LAK": 1.93, "r²SCAN": 1.87, "PBEsol": 1.6}, "shift_of_that_barrier_eV": {"HSE06": -0.13, "LAK": -0.13, "r²SCAN": -0.14, "PBEsol": -0.16}, "agreement_of_the_functionals": {"formation_energy": "the same sign in all, with a spread of 0.12 eV, or 9% of its mean size", "shift_of_the_barrier": "the same sign in all, with a spread of 0.03 eV, or 21% of its mean size"}, "relaxed_structure": {"r²SCAN": {"bonds_angstrom": {"Al205": {"O155": 1.76, "O132": 1.78, "O152": 1.79, "O114": 1.85}}, "new_bonds_between_host_atoms_angstrom": {"Ru61–O132": 2.07, "Ru62–O155": 2.14, "Ru68–O183": 2.08, "Ru71–O200": 2.35, "Hf77–O168": 2.08, "Hf103–O155": 2.07, "O113–Hf160": 2.23, "Hf138–O143": 2.48, "O165–Hf182": 2.53}, "broken_bonds_angstrom": {"Ru68–O114": 3.56, "Ru71–O183": 3.12, "Ru74–O200": 2.73, "Hf93–O155": 4.88, "Hf98–O132": 3.35, "Hf98–O143": 3.42, "O111–Hf182": 2.97, "O113–Hf146": 3.68, "Hf115–O178": 2.87, "O155–Hf167": 4.71, "O196–Hf202": 3.37}, "largest_move_of_a_host_atom_angstrom": {"within 5 Å": 3.53, "beyond": 1.27}, "near_atoms_angstrom": {"Al205": [0.0, 0.0, 0.0], "O155": [-0.52, -1.61, -0.5], "O132": [1.5, 0.33, -0.91], "O152": [0.34, 0.02, 1.76], "O114": [-1.37, 1.17, -0.4], "O168": [-2.49, -0.81, 0.98], "Ru61": [0.74, 1.16, -2.65], "Ru62": [-0.13, -1.49, -2.6], "O141": [2.0, -2.45, 0.6], "Ru65": [-1.9, 0.59, -2.56], "Hf150": [-1.63, -0.73, 2.83], "Hf93": [0.57, 1.95, 2.66], "O196": [0.19, 3.18, 1.13], "Hf103": [-2.21, -2.7, 0.01], "O158": [-1.63, 1.27, 2.81], "Hf77": [-3.35, 0.98, 0.38], "Ru73": [2.47, -0.75, -2.56]}}}, "other_minima_without_the_electronic_search": {"r²SCAN": [{"eV_higher": 0.2, "bonded_to": "four O"}, {"eV_higher": 0.29, "bonded_to": "five O"}, {"eV_higher": 0.32, "bonded_to": "four O"}, {"eV_higher": 0.78, "bonded_to": "five O"}, {"eV_higher": 1.13, "bonded_to": "five O"}]}, "electrons": {"HSE06": {"oxide_edges_nearest_the_defect_in_the_clean_stack_eV": {"valence": -3.2, "conduction": 2.35}, "those_edges_as_the_layer_of_defects_shifts_them_eV": {"valence": -3.3, "conduction": 2.25}, "peaks_that_it_adds_in_that_gap": "none found", "bader_electrons_gained_by_the_electrode": -0.44, "bader_charges": {"Al205": 2.56, "O155": -1.42, "O132": -1.3, "O152": -1.55, "O114": -1.46}, "their_changes_from_the_clean_stack": {"O155": -0.05, "O132": -0.02, "O152": -0.17, "O114": -0.22}, "shift_of_the_oxide's_bands_eV_by_distance_from_that_interface": {"5 Å": -0.08, "8 Å": -0.03, "10 Å": 0.03, "13 Å": 0.08, "15 Å": 0.05}}, "LAK": {"oxide_edges_nearest_the_defect_in_the_clean_stack_eV": {"valence": -2.64, "conduction": 1.94}, "those_edges_as_the_layer_of_defects_shifts_them_eV": {"valence": -2.74, "conduction": 1.84}, "peaks_that_it_adds_in_that_gap": "none found", "bader_electrons_gained_by_the_electrode": -0.45, "bader_charges": {"Al205": 2.58, "O155": -1.43, "O132": -1.33, "O152": -1.55, "O114": -1.47}, "their_changes_from_the_clean_stack": {"O155": -0.06, "O132": -0.04, "O152": -0.17, "O114": -0.22}, "spin_on_the_near_atoms_muB": 0.02, "shift_of_the_oxide's_bands_eV_by_distance_from_that_interface": {"5 Å": -0.09, "8 Å": -0.04, "10 Å": 0.03, "13 Å": 0.07, "15 Å": 0.05}}, "r²SCAN": {"oxide_edges_nearest_the_defect_in_the_clean_stack_eV": {"valence": -2.57, "conduction": 1.88}, "those_edges_as_the_layer_of_defects_shifts_them_eV": {"valence": -2.68, "conduction": 1.77}, "peaks_that_it_adds_in_that_gap": "none found", "bader_electrons_gained_by_the_electrode": -0.43, "bader_charges": {"Al205": 2.57, "O155": -1.41, "O132": -1.3, "O152": -1.54, "O114": -1.45}, "their_changes_from_the_clean_stack": {"O155": -0.06, "O132": -0.04, "O152": -0.18, "O114": -0.23}, "spin_on_the_near_atoms_muB": 0.0, "shift_of_the_oxide's_bands_eV_by_distance_from_that_interface": {"5 Å": -0.1, "8 Å": -0.04, "10 Å": 0.02, "13 Å": 0.07, "15 Å": 0.05}}, "PBEsol": {"oxide_edges_nearest_the_defect_in_the_clean_stack_eV": {"valence": -2.28, "conduction": 1.61}, "those_edges_as_the_layer_of_defects_shifts_them_eV": {"valence": -2.4, "conduction": 1.49}, "peaks_that_it_adds_in_that_gap": "none found", "bader_electrons_gained_by_the_electrode": -0.4, "bader_charges": {"Al205": 2.51, "O155": -1.35, "O132": -1.23, "O152": -1.49, "O114": -1.39}, "their_changes_from_the_clean_stack": {"O155": -0.06, "O132": -0.04, "O152": -0.19, "O114": -0.24}, "spin_on_the_near_atoms_muB": 0.0, "shift_of_the_oxide's_bands_eV_by_distance_from_that_interface": {"5 Å": -0.11, "8 Å": -0.05, "10 Å": 0.01, "13 Å": 0.05, "15 Å": 0.04}}}, "run_times": ["search of the defect's forms with the learned potential PET-MAD (204 atoms): 347 s on 16 vCPUs (AMD EPYC).", "relaxation with r²SCAN, 8 runs (204 atoms): 102 to 1,015 s each on 16 vCPUs (AMD EPYC, Intel Xeon).", "single point with r²SCAN, 4 runs (204 atoms): 405 to 1,148 s each on 16 vCPUs (AMD EPYC).", "relaxations with a learned potential, and not DFT (204 atoms): 15 s on one shared H100.", "single point with HSE06, 3 runs (204 atoms): 63 to 1,235 s each on one H200.", "single point with LAK, 2 runs (204 atoms): 4,409 to 6,884 s each on 16 vCPUs (AMD EPYC, Intel Xeon).", "single point with PBEsol, 2 runs (204 atoms): 479 to 663 s each on 16 vCPUs (AMD EPYC)."]}